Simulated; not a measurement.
{"formula": "Mg5GaSn4", "space_group": "P4/mmm", "property": "Bader charges", "method": {"name": "r²SCAN, with Bader's analysis of the density", "program": "our DFT code", "known_error": "In our tests on over 100 crystals, our DFT code's and VASP's mean charges of an element differed by 0.01 e in the median, and by about 0.3 e at most, in perchlorates, where our DFT code's match a calculation with all the electrons."}, "notes": ["Sites are numbered by element in the order of the structure's list, and are given only where an element's atoms differ by 0.05 e or more.", "A Bader charge is not an oxidation state: in a salt it's usually smaller, and in an alloy it also counts how the atoms share the space.", "Our own script averages the atoms' charges, and gives any maximum of the density on a bond between two like atoms of a non-metal or metalloid to those atoms.", "Electrons between the atoms, as in an electride, count as an atom's unless the density has a maximum there.", "The values leave out spin–orbit coupling.", "The remaining notes are on the crystal's structure and ground state.", "r²SCAN puts grey tin, the reference for Sn, about 0.1 eV per atom too far below white tin, the metal (against the real difference in Mehl et al., arXiv:2010.07168). So a metal's formation energy can be about 0.1 eV too high for each Sn atom, as our fit to measured intermetallics also finds, with a wide scatter. That changes its energy above the hull only where elemental Sn is a competing phase."], "caution": "The crystal's structure or ground state is in some doubt; see the notes after the results.", "structure": {"cell": {"a": 3.272, "c": 21}, "sites": [["Mg", "1a", 0, 0, 0], ["Mg", "2g", 0, 0, 0.2062], ["Mg", "2g", 0, 0, 0.4149], ["Ga", "1d", 0.5, 0.5, 0.5], ["Sn", "2h", 0.5, 0.5, 0.103], ["Sn", "2h", 0.5, 0.5, 0.3096]], "relaxed_in": "r²SCAN", "starting_structure": "a calculated one from the Alexandria database"}, "values": {"mean_charges_e": {"Mg": 1.48, "Ga": -1.72, "Sn": -1.42}, "charges_of_unlike_sites_e": {"Sn1": -1.47, "Sn2": -1.37}, "mean_basin_volumes_Å3": {"Mg": 7.7, "Ga": 33.6, "Sn": 38.2}}, "ground_state": {"method": "r²SCAN", "program": "our DFT code", "energy_above_hull_meV_per_atom": 115, "magnetic_order": "none"}, "notes_on_the_results": {"notes": ["The remaining notes are on the crystal's structure and ground state.", "The crystal's relaxation moved far from the starting structure."]}, "run_times": {"this_property": ["Our DFT code, r²SCAN single point with Bader charges (10 atoms, 392 k-points): 22 s on 4 vCPUs (AMD EPYC)."]}}